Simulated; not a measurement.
{"formula": "YScTi2Ge2", "space_group": "P4mm", "property": "relaxed structure and formation energy", "method": {"name": "r²SCAN", "program": "dft", "known_error": "On alloys and other crystals with few anions or none in our tests, it missed measured formation enthalpies by 0.05 eV per atom and volumes by 1.5% on average. Its competing phases and elements may have used any of our builds. Put on one zero, their energies agreed within 0.13 meV per atom in nine of ten, but about one magnetic run in fifty ended in another state."}, "notes": ["A learned potential took the relaxation's first steps, and DFT finished it. No distortion of lower symmetry was looked for, except any that an order of spins or orbitals brings, so the crystal may be unstable against one.", "The hull is built from a list of measured and predicted phases of these elements, in the same method. Most of those were relaxed by a learned potential and then loosely by DFT, which in a few left the potential's cell as it was.", "In our tests the cohesive energies of 22 transition metals missed by 0.4 eV per atom on average, and a compound carries its elements' errors in proportion.", "The states at the Fermi level are averaged over about 0.1 eV.", "A label such as Ge1 counts that element's sites, in the structure's order.", "Our list of phases has no other structure of this formula, so none was compared.", "r²SCAN can give a metal moments that are too large, or that the real one lacks, and can choose the wrong order."], "structure": {"cell": {"a": 3.978, "c": 7.55}, "sites": [["Y", "1a", 0, 0, 0], ["Sc", "1b", 0.5, 0.5, 0.3071], ["Ti", "2c", 0.5, 0, 0.6427], ["Ge", "1a", 0, 0, 0.3944], ["Ge", "1b", 0.5, 0.5, 0.8931]], "relaxed_in": "r²SCAN", "before_relaxation": {"source": "a calculated one from the Open Quantum Materials Database", "space_group": "P4mm", "cell": {"a": 3.977, "c": 7.533}, "sites": [["Y", "1a", 0, 0, 0], ["Sc", "1b", 0.5, 0.5, 0.318], ["Ti", "2c", 0.5, 0, 0.644], ["Ge", "1a", 0, 0, 0.3957], ["Ge", "1b", 0.5, 0.5, 0.8956]]}}, "values": {"formation_energy_eV_per_atom": -0.794, "energy_above_hull_meV_per_atom": 13, "cohesive_energy_eV_per_atom": 5.01, "band_gap_eV": 0.0, "states_at_fermi_level_per_eV_per_atom": 0.32, "unenhanced_sommerfeld_coefficient_mJ_per_K2_per_mol_of_atoms": 0.74, "density_g_per_cm3": 5.21, "volume_Å3_per_atom": 19.92, "magnetic_order": "antiferromagnetic", "kind_of_order_is_decided_in_this_method": true, "net_moment_μB_per_formula_unit": 0.0, "dimensions_of_bonding": 3, "is_polar": true, "nearest_neighbours_Å": {"Ti–Ge": 2.73, "Sc–Ge": 2.89, "Y–Ge": 2.93}, "neighbours": {"Y": "5 Ge (4 at 2.93 and 1 at 2.98 Å), 4 Ti at 3.35 Å and 4 Sc at 3.65 Å", "Sc": "5 Ge (4 at 2.89 and 1 at 3.13 Å), 4 Ti at 3.22 Å and 4 Y at 3.65 Å", "Ti": "4 Ge (2 at 2.73 and 2 at 2.74 Å), 4 Ti at 2.81 Å, 2 Sc at 3.22 Å and 2 Y at 3.35 Å", "Ge1": "4 Ti at 2.73 Å, 4 Sc at 2.89 Å and 1 Y at 2.98 Å", "Ge2": "4 Ti at 2.74 Å, 4 Y at 2.93 Å and 1 Sc at 3.13 Å"}, "shortest_distances_of_other_pairs_Å": {"Y–Y": 3.98, "Sc–Sc": 3.98, "Ge–Ge": 3.98}, "lowest_mixture_of_other_formulas": [{"formula": "ScTiGe", "space_group": "P4/nmm", "share_of_atoms": 0.5, "formation_energy_eV_per_atom": -0.8, "structure_is_by_analogy": true}, {"formula": "YTiGe", "space_group": "P4/nmm", "share_of_atoms": 0.5, "formation_energy_eV_per_atom": -0.813, "structure_is_from": "the Materials Project"}], "energy_above_that_mixture_meV_per_atom": 13}, "notes_on_the_results": {"notes": ["The formation energy is relative to hcp Y (ferromagnetic in r²SCAN, unlike the real metal; the moments lower that metal by about 40 meV per Y atom), hcp Sc (ferromagnetic in r²SCAN, unlike the real metal; the moments lower that metal by about 40 meV per Sc atom), ω-Ti (lower in r²SCAN than its usual form) and diamond Ge."]}, "run_times": {"relaxation_and_ground_state": ["The learned potential PET-MAD, first guess at the structure, which DFT may not use (6 atoms): 18 s on 4 vCPUs (AMD EPYC).", "r²SCAN single point, 10 runs: from 12 s (6 atoms, 384 k-points, light settings) to 48 s (6 atoms, 784 k-points, spin-polarised) on 4 vCPUs (AMD EPYC), summing to 5.0 min.", "r²SCAN single point, 4 runs (12 atoms, spin-polarised): from 22 s (250 k-points, light settings) to 60 s (192 k-points, light settings) on 16 vCPUs (AMD EPYC), summing to 2.2 min.", "r²SCAN relaxation (6 atoms, 300 k-points, spin-polarised, 6 steps): 17 s on 16 vCPUs (AMD EPYC).", "r²SCAN single point (6 atoms, 384 k-points, spin-polarised, light settings): 4.9 min on 4 vCPUs (AMD EPYC).", "r²SCAN single point with band energies (12 atoms, 392 k-points, bands at 111 k-points, spin-polarised): 41 s on 16 vCPUs (AMD EPYC).", "Together these used 92 vCPU-minutes."]}}